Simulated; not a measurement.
{"formula": "Be3Mn4Ge3O12S", "space_group": "P-43n", "property": "lattice thermal conductivity", "of": {"temperature_K": 600}, "method": {"name": "the phonons' Boltzmann equation with three-phonon, four-phonon and isotope scattering but none by spins, and wave-like tunnelling between branches, on forces from r²SCAN+U", "program": "The DFT code, phono3py 4.13 and FourPhonon 1.3, with our own scripts for the force constants", "known_error": "In our test of r²SCAN near 300 K on 44 crystals that are bonded in three dimensions, it lay typically 13% above single crystals' measured values and 50% above polycrystals', and one in ten was off by a factor of 2. None of those was a metal or a magnet, or held hydrogen."}, "notes": ["The crystal is taken as perfectly ordered, and any mixing of its elements on one kind of site, as in a solid solution, would usually lower the conductivity, and greatly if their masses differ widely.", "The conductivity is a mean over directions, for the perfect lattice as it is at 0 K, whether or not that survives to this temperature.", "The force constants were fitted to the forces in 32 randomly displaced supercells, with Born charges found by perturbation theory with PBEsol+U, on the crystal as relaxed in that, with a U of 3.9 eV on Mn.", "The strongest bonds set the cubic forces' share, which says little of a loosely held atom.", "The carriers' medians are weighted by the heat that each mode carries, and that of the free path needn't be the product of the other two. These medians follow whichever modes still carry the heat, so more scattering can raise them.", "Branches are counted from the lowest at each wavevector.", "The phonons' mesh has 125 wavevectors, and a listed mode's share of the heat is that of all its equivalent wavevectors together. The modes nearest Γ also stand for the longer waves that the mesh misses, so their shares, and those of the lowest frequencies, depend on the mesh.", "Tunnelling between branches is in the conductivity, and is left out of the shares of the heat and of the medians.", "The heat capacity and the diffusivity too are the vibrations' alone.", "Wavevectors q are in the reciprocal axes of the conventional cell.", "The remaining notes are on the crystal's structure and ground state.", "In our tests on oxides, the gap in r²SCAN with a U missed measured ones by 0.5 eV on average, and was about as often too wide as too narrow.", "r²SCAN+U can choose the wrong magnetic order, or give one to a crystal that really has none."], "structure": {"cell": {"a": 8.458}, "sites": [["Be", "6c", 0.25, 0.5, 0], ["Mn", "8e", 0.1676, 0.1676, 0.1676], ["Ge", "6d", 0.25, 0, 0.5], ["O", "24i", 0.0916, 0.3545, 0.6346], ["S", "2a", 0, 0, 0]], "relaxed_in": "r²SCAN+U (U = 1.7 eV on Mn)", "starting_structure": "a calculated one from the Materials Project"}, "values": {"conductivity_W_per_m_K": 4.7, "isotopically_pure_conductivity_W_per_m_K": 4.8, "conductivity_in_100_nm_grains_W_per_m_K": 2.9, "frequency_below_which_heat_is_carried_in_100_nm_grains_cm-1": {"50%": 59, "90%": 145}, "percent_of_heat_by_the_lowest_three_branches_in_100_nm_grains": 69, "lattice_thermal_diffusivity_mm2_per_s": 1.7, "isochoric_heat_capacity_MJ_per_m3_K": 2.82, "heat_carriers": {"median_free_path_nm": 64, "median_speed_km_per_s": 3.1, "median_lifetime_ps": 15, "percent_of_heat_capacity_that_carries_half_the_heat": 0.37}, "frequency_below_which_heat_is_carried_cm-1": {"50%": 49, "90%": 104}, "percent_of_heat_by_frequency_cm-1": {"0 to 40": 35, "40 to 60": 30, "60 to 80": 19, "80 to 100": 6, "100 to 120": 4, "120 to 140": 1, "140 to 160": 1, "over 160": 5}, "percent_of_heat_by_branch": {"1": 32, "2": 28, "3": 21, "4": 3, "5": 4, "6": 0, "7 to 138": 12}, "modes_that_carry_the_most_heat": [{"branch": 3, "at": "q = (1/5, 0, 0)", "equivalent_wavevectors": 6, "frequency_cm-1": 50, "speed_km_per_s": 6.1, "lifetime_ps": 18, "percent_of_heat": 9.8}, {"branch": 1, "at": "q = (1/5, 0, 0)", "equivalent_wavevectors": 6, "frequency_cm-1": 28, "speed_km_per_s": 3.4, "lifetime_ps": 54, "percent_of_heat": 9.2}, {"branch": 2, "at": "q = (1/5, 0, 0)", "equivalent_wavevectors": 6, "frequency_cm-1": 28, "speed_km_per_s": 3.4, "lifetime_ps": 54, "percent_of_heat": 9.2}, {"branch": 3, "at": "q = (1/5, 1/5, 0)", "equivalent_wavevectors": 12, "frequency_cm-1": 73, "speed_km_per_s": 6.1, "lifetime_ps": 9.9, "percent_of_heat": 9.1}, {"branch": 1, "at": "q = (1/5, 1/5, 0)", "equivalent_wavevectors": 12, "frequency_cm-1": 32, "speed_km_per_s": 2.8, "lifetime_ps": 44, "percent_of_heat": 8.3}, {"branch": 2, "at": "q = (1/5, 1/5, 0)", "equivalent_wavevectors": 12, "frequency_cm-1": 39, "speed_km_per_s": 3.3, "lifetime_ps": 28, "percent_of_heat": 7.8}, {"branch": 1, "at": "q = (2/5, 1/5, 0)", "equivalent_wavevectors": 24, "frequency_cm-1": 52, "speed_km_per_s": 2.8, "lifetime_ps": 15, "percent_of_heat": 4.5}, {"branch": 2, "at": "q = (2/5, 1/5, 0)", "equivalent_wavevectors": 24, "frequency_cm-1": 59, "speed_km_per_s": 2.8, "lifetime_ps": 10, "percent_of_heat": 3.3}], "heat_capacity_weighted_anharmonic_linewidth_percent_of_frequency": 2.6, "cubic_forces_at_classical_thermal_displacements_percent_of_harmonic": 23, "four_phonon_percent_of_heat_carrying_phonons_scattering": 11, "tunnelling_percent_of_conductivity": 12}, "ground_state": {"method": "r²SCAN+U", "program": "dft", "energy_above_hull_meV_per_atom": 0, "magnetic_order": "antiferromagnetic"}, "notes_on_the_results": {"notes": ["The forces are those of the antiferromagnetic state that was calculated, at 0 K. Its spins then have less symmetry than the crystal, so the fit averages the force constants over their domains, and misses the harmonic forces by 0.3%. Heat that the spins carry is left out, and so is their scattering of phonons. That scattering would lower the lattice's part, above all where the spins are disordered. In our test at 300 K, MnF₂, MnO and MnTe, and NiO and Fe₂O₃ with a U, came out at 0.7 to 1.4 times their measured conductivities, but Cr₂O₃ at 3.4 times.", "The conductivity would be 11% higher without four-phonon scattering, and unchanged in the relaxation-time approximation.", "Our own correction for the longest sound waves, which phono3py's mesh samples poorly, gives 20% of the conductivity.", "The grains' walls are taken to scatter every phonon. The conductivity in grains includes 0.57 W/(m K) of tunnelling, which was calculated again with the walls' scattering added to the modes' widths.", "Tunnelling isn't calculated again for the mean values without four-phonon scattering and with one isotope of each element, but is held at 0.57 W/(m K).", "By the fitted force constants, the lowest optical mode at Γ is 87 cm⁻¹, with 61% of its kinetic energy on Mn, 15% on S, 13% on Ge and 11% on O; and the lowest mode of the waves that double the cell, at X, is 64 cm⁻¹, moving the atoms mostly across the wavevector, with 38% of its kinetic energy on Mn, 30% on Ge and 24% on O. A mode can be low because its atoms are heavy, so these shares needn't show which atom is held most loosely.", "A separate calculation of its harmonic spectrum, by frozen waves, found no imaginary mode at its own wavevectors."]}, "run_times": {"this_property": ["Drawing of randomly displaced supercells: 3 s on 4 vCPUs (AMD EPYC).", "r²SCAN+U single point, 36 runs (spin-polarised): from 14 s (138 atoms, 1 k-point) to 2.0 min (230 atoms, 4 k-points) on 16 vCPUs, summing to 29 min.", "PBEsol+U single point, 2 runs (46 atoms, spin-polarised): 15 s (3×3×3 k-mesh) and 41 s (5×5×5 k-mesh) on 16 vCPUs (AMD EPYC).", "PBEsol+U relaxation (46 atoms, 3×3×3 k-mesh, spin-polarised, 6 steps): 42 s on 16 vCPUs (AMD EPYC).", "PBEsol+U single point with band energies, 2 runs (46 atoms, 5×5×5 k-mesh, spin-polarised): 76 s (bands at 37 k-points) and 1.7 min (bands at 59 k-points) on 16 vCPUs (AMD EPYC).", "PBEsol+U DFPT permittivity and Born charges with their ground state (46 atoms, 36 k-points, further k-points of its own for the field's response, spin-polarised): 2.1 min on 16 vCPUs (AMD EPYC).", "phono3py and FourPhonon, phonon Boltzmann transport with three-phonon scattering and randomly sampled four-phonon processes, after a fit of force constants to given forces (46 atoms, 125 three-phonon q-points): 2.8 min on 16 vCPUs (Intel Xeon).", "Together these used 10 vCPU-hours."]}}